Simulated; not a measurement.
{"material": "amorphous SiO₂/largely crystalline HfO₂ with an oxide layer of 75% Pm and 25% Lu", "family": "dipole layers between amorphous silica and largely crystalline hafnia", "design": {"dopant": "Pm", "codopant": "Lu", "share": 25}, "added_cations_1e14_per_cm2": {"Lu": 1.81, "Pm": 5.44}, "method": "Learned potentials made this structure. NEP89 quenched the two films, and PET-MAD relaxed them, and then, with every mass set to 25 u, melted the middle of the stack at 5000 K, held it at 3200 K for 4.5 ps, cooled it to 1400 K in 9 ps and then to 100 K, and relaxed it. r²SCAN in our DFT code at 500 eV (PAW, Γ point, dipole correction) then relaxed it for up to 12 steps, towards 0.12 eV/Å. Atoms tagged 0 stayed where the potentials put them, and those tagged 2 moved as one body. The undoped stacks' and crystalline oxides' values were calculated beforehand in our DFT code, with the same PAW files. A threshold shift is the vacuum step of a blank, which is the same stack with a layer of HfO₂, less this stack's. The learned potential is poor for open 4f shells, so it melted La in place of Pm, and only the DFT relaxation tells the two apart. There Pm is trivalent, with its 4f electrons held in the core, so their levels are left out of the gap.", "check_against_measurements": "This method missed its check: for six elements, differences between mean shifts were 0.32 V off, where 0.25 was allowed and predicting no change gives 0.44. That supports a large change's direction, and not its size. The other quantities are unchecked. No measured shift was compared for Lu. No measured shift was compared for Pm.", "limits": "There is no silicon channel, gate metal or fixed charge, and the layer was put at the interface by hand. The potentials have no explicit long-range electrostatics. PET-MAD's energies favour large dipoles more than r²SCAN's do, so it probably exaggerates differences between layers. The slab's free faces can set its gap. The melt's height is fixed by an assumed volume for each oxide, which the added thickness mostly repeats.", "note": "This is one small glass. Its step scatters from glass to glass by 0.6 to 1.2 V, depending on the layer, so only the mean of many is a prediction. A state's shares are as our DFT code divides it among the atoms, and another division would give other shares.", "caution": "Some of these results are doubtful; see the notes after them.", "zero_of_the_shifts": "The blank only adds HfO₂ to HfO₂, which should shift nothing, yet its vacuum step lies 0.26 ± 0.05 V from that of the stack with no layer, for an unknown cause. So the zero of these shifts is unsure by about that much, and those from the blank were mostly more negative than the measured ones.", "threshold_shift_of_all_cells_V": {"mean": -0.465, "standard_error": 0.071, "cells": 128, "mean_from_the_stack_with_no_layer": -0.201}, "r2SCAN": {"vacuum_step_hafnia_less_silica_eV": -1.031, "slab_gap_eV": 4.036, "highest_filled_state_shares": {"O": 0.94, "Si": 0.0, "Hf": 0.05, "Pm": 0.0, "Lu": 0.0}, "lowest_empty_state_shares": {"O": 0.42, "Si": 0.0, "Hf": 0.52, "Pm": 0.04, "Lu": 0.01}, "threshold_shift_V": 0.004, "largest_force_left_eV_per_angstrom": 0.17, "dopants": {"Lu": {"effective_coordination_number": 4.41, "oxygen_bond_angstrom": 2.201, "share_of_its_oxygens_on_Si": 0.12, "share_of_its_oxygens_on_Hf": 1.0}, "Pm": {"effective_coordination_number": 5.43, "oxygen_bond_angstrom": 2.36, "share_of_its_oxygens_on_Si": 0.56, "share_of_its_oxygens_on_Hf": 0.64}}, "Si_O_Si_bridges": 40, "oxygens_on_one_Si": 16, "O_O_bonds": 0}, "structure_from_the_learned_potentials": {"cell_angstrom": [10.5, 10.5, 29.0], "elements": "O Si O Si O O O O O O Si O Si O O O O Si O Si O O O Si O O Si O O O O Si Si Si O O Si O Si O O O O O O O Si Si Si O Si O Si Si O Si O O O O Si O Si Si O O O O O O Si O O Hf O O O O O O O Hf O O Hf O O Hf Hf Hf Hf O O O O O Hf O O O O O Hf O Hf Hf Hf O Hf O Hf Hf O O O Hf O Hf Hf O O O O Hf O O O O O O Hf O O Hf O O Hf O O Hf Hf O O O Pm Lu O Pm O O O Pm O O O O O O Pm Lu O Pm O Pm", "tags": "10001100010110110101101110011001111100011100111000100111100001000000010011211212221112221112221121211221212112211211211221221222211222112112221111111111111111111111", "positions_angstrom": [[1.573, 3.385, 10.001], [8.499, 0.38, 6.353], [6.005, 5.307, 7.946], [9.253, 5.872, 6.888], [7.121, 1.29, 12.424], [6.838, 3.879, 9.96], [2.183, 1.842, 8.134], [8.112, 10.235, 7.796], [0.698, 2.908, 6.214], [6.27, 9.008, 9.305], [9.8, 2.844, 7.061], [9.25, 5.041, 10.104], [1.032, 2.029, 9.275], [5.594, 0.103, 7.327], [3.145, 4.078, 12.046], [8.962, 0.003, 11.023], [1.512, 9.627, 7.803], [6.179, 7.796, 10.359], [10.091, 1.973, 8.397], [9.007, 6.613, 9.766], [4.271, 3.928, 9.579], [7.318, 10.379, 5.341], [6.803, 0.964, 9.732], [2.919, 4.218, 10.457], [6.104, 8.192, 11.922], [7.854, 5.862, 6.056], [1.434, 7.113, 6.039], [0.503, 9.412, 12.185], [2.747, 8.374, 9.774], [1.994, 0.681, 5.774], [9.397, 4.352, 7.427], [10.108, 7.933, 12.312], [10.431, 0.409, 11.658], [9.215, 5.589, 16.113], [3.252, 7.451, 12.185], [4.868, 6.886, 10.106], [5.011, 2.874, 6.138], [5.503, 6.865, 5.838], [4.252, 7.87, 5.846], [7.481, 6.851, 10.249], [6.169, 7.839, 15.154], [0.9, 0.9, 10.439], [9.069, 6.907, 8.152], [4.816, 9.271, 5.13], [9.99, 7.469, 10.735], [2.505, 5.79, 10.217], [6.116, 1.279, 16.362], [2.5, 8.381, 8.194], [2.096, 2.129, 6.53], [8.59, 2.023, 6.331], [3.34, 7.108, 10.619], [5.71, 4.23, 5.557], [5.738, 3.947, 8.822], [8.19, 4.051, 10.821], [0.272, 5.402, 15.56], [7.845, 1.194, 10.972], [1.147, 5.953, 18.004], [1.685, 7.072, 7.658], [0.053, 6.23, 5.92], [9.991, 10.393, 6.047], [1.025, 9.971, 6.273], [3.882, 5.975, 17.518], [6.66, 10.376, 8.509], [6.28, 5.552, 6.344], [3.852, 8.416, 7.313], [5.303, 1.534, 5.256], [3.381, 3.003, 6.104], [5.571, 2.79, 7.683], [1.128, 8.597, 5.444], [10.292, 1.374, 12.916], [5.718, 0.02, 5.704], [2.946, 6.941, 5.353], [10.103, 2.77, 16.038], [4.284, 4.116, 16.615], [6.395, 9.151, 22.05], [8.771, 2.537, 10.826], [9.367, 0.061, 17.855], [6.392, 3.905, 22.051], [0.321, 2.677, 18.521], [8.145, 3.578, 23.862], [8.145, 8.83, 23.863], [4.643, 5.019, 22.345], [5.667, 8.204, 17.969], [1.294, 10.36, 20.223], [9.808, 5.861, 19.468], [9.893, 9.153, 22.047], [1.151, 1.136, 23.81], [8.143, 10.268, 22.337], [2.775, 5.747, 19.327], [6.344, 0.951, 19.76], [6.501, 4.146, 19.361], [9.897, 1.178, 21.856], [4.645, 1.136, 23.809], [2.891, 3.906, 22.052], [9.276, 7.759, 19.295], [9.299, 4.87, 17.621], [4.645, 10.266, 22.338], [2.853, 3.827, 18.383], [1.142, 3.576, 23.87], [4.735, 2.095, 16.054], [5.087, 2.567, 19.806], [6.394, 6.429, 21.86], [2.893, 7.682, 23.441], [1.068, 5.171, 20.285], [2.893, 2.43, 23.437], [4.503, 7.345, 16.207], [9.894, 2.432, 23.438], [4.731, 5.301, 20.162], [2.256, 8.819, 13.442], [1.139, 8.83, 23.864], [1.144, 5.017, 22.344], [9.977, 9.616, 19.542], [8.701, 7.952, 13.068], [2.896, 1.183, 21.85], [8.034, 10.232, 20.194], [2.843, 9.466, 18.972], [4.64, 3.576, 23.865], [5.62, 7.22, 19.788], [0.974, 4.001, 17.089], [9.897, 3.902, 22.051], [8.137, 1.14, 23.807], [4.594, 10.31, 20.145], [1.15, 6.389, 23.814], [1.142, 10.269, 22.336], [7.716, 2.446, 19.129], [2.898, 6.432, 21.857], [2.892, 9.157, 22.055], [9.893, 6.428, 21.86], [8.146, 6.388, 23.815], [6.777, 6.119, 18.823], [9.144, 2.05, 17.692], [6.392, 1.179, 21.851], [4.645, 8.826, 23.863], [6.395, 7.68, 23.442], [2.907, 7.431, 14.863], [1.024, 8.789, 18.384], [9.894, 7.685, 23.439], [4.674, 5.413, 15.106], [2.942, 0.775, 18.04], [6.392, 2.431, 23.435], [8.146, 5.018, 22.342], [4.644, 6.386, 23.819], [6.027, 3.925, 17.502], [8.298, 4.851, 20.266], [5.973, 9.95, 13.301], [3.271, 0.249, 15.888], [7.929, 4.461, 12.357], [7.475, 8.88, 16.958], [7.589, 1.838, 15.96], [8.179, 4.952, 15.067], [5.792, 10.397, 15.544], [2.437, 5.285, 13.787], [6.303, 0.57, 17.814], [2.433, 3.755, 15.711], [1.494, 9.749, 15.064], [3.575, 7.629, 19.562], [3.736, 10.131, 13.694], [0.744, 7.203, 13.227], [0.901, 7.852, 16.333], [2.989, 2.076, 19.704], [3.323, 8.894, 16.975], [7.02, 6.356, 13.51], [9.02, 7.199, 16.294], [8.827, 2.749, 14.021]]}, "structure_after_r2SCAN": {"cell_angstrom": [10.5, 10.5, 29.0], "elements": "O Si O Si O O O O O O Si O Si O O O O Si O Si O O O Si O O Si O O O O Si Si Si O O Si O Si O O O O O O O Si Si Si O Si O Si Si O Si O O O O Si O Si Si O O O O O O Si O O Hf O O O O O O O Hf O O Hf O O Hf Hf Hf Hf O O O O O Hf O O O O O Hf O Hf Hf Hf O Hf O Hf Hf O O O Hf O Hf Hf O O O O Hf O O O O O O Hf O O Hf O O Hf O O Hf Hf O O O Pm Lu O Pm O O O Pm O O O O O O Pm Lu O Pm O Pm", "tags": "10001100010110110101101110011001111100011100111000100111100001000000010011211212221112221112221121211221212112211211211221221222211222112112221111111111111111111111", "positions_angstrom": [[1.548, 3.442, 9.924], [8.499, 0.38, 6.353], [6.005, 5.307, 7.946], [9.253, 5.872, 6.888], [7.146, 1.344, 12.346], [6.868, 3.875, 9.918], [2.183, 1.842, 8.134], [8.112, 10.235, 7.796], [0.698, 2.908, 6.214], [6.293, 8.993, 9.27], [9.8, 2.844, 7.061], [9.304, 5.038, 10.079], [1.03, 2.05, 9.261], [5.594, 0.103, 7.327], [3.101, 4.051, 11.993], [8.984, 0.019, 10.949], [1.512, 9.627, 7.803], [6.237, 7.79, 10.329], [10.091, 1.973, 8.397], [9.057, 6.606, 9.751], [4.279, 3.927, 9.571], [7.318, 10.379, 5.341], [6.796, 0.973, 9.71], [2.908, 4.227, 10.415], [6.176, 8.217, 11.873], [7.854, 5.862, 6.056], [1.434, 7.113, 6.039], [0.527, 9.433, 12.102], [2.8, 8.385, 9.766], [1.994, 0.681, 5.774], [9.397, 4.352, 7.427], [10.192, 7.929, 12.208], [10.438, 0.432, 11.612], [9.368, 5.692, 15.796], [3.365, 7.434, 12.142], [4.935, 6.87, 10.06], [5.011, 2.874, 6.138], [5.503, 6.865, 5.838], [4.252, 7.87, 5.846], [7.538, 6.84, 10.257], [6.224, 8.055, 14.83], [0.941, 0.929, 10.426], [9.069, 6.907, 8.152], [4.816, 9.271, 5.13], [10.094, 7.476, 10.634], [2.547, 5.811, 10.17], [6.433, 1.393, 15.973], [2.5, 8.381, 8.194], [2.096, 2.129, 6.53], [8.59, 2.023, 6.331], [3.413, 7.101, 10.573], [5.71, 4.23, 5.557], [5.738, 3.947, 8.822], [8.222, 4.053, 10.766], [0.422, 5.494, 15.226], [7.876, 1.218, 10.915], [1.34, 6.079, 17.603], [1.685, 7.072, 7.658], [0.053, 6.23, 5.92], [9.991, 10.393, 6.047], [1.025, 9.971, 6.273], [4.093, 6.03, 17.119], [6.66, 10.376, 8.509], [6.28, 5.552, 6.344], [3.852, 8.416, 7.313], [5.303, 1.534, 5.256], [3.381, 3.003, 6.104], [5.571, 2.79, 7.683], [1.128, 8.597, 5.444], [10.294, 1.404, 12.856], [5.718, 0.02, 5.704], [2.946, 6.941, 5.353], [10.317, 2.828, 15.71], [4.468, 4.202, 16.165], [6.519, 9.171, 21.627], [8.814, 2.546, 10.744], [9.465, 0.138, 17.448], [6.517, 3.924, 21.628], [0.531, 2.78, 18.214], [8.27, 3.598, 23.439], [8.269, 8.85, 23.44], [4.767, 5.039, 21.922], [5.883, 8.26, 17.588], [1.399, 10.418, 19.834], [9.939, 5.911, 19.127], [10.018, 9.173, 21.623], [1.276, 1.156, 23.387], [8.268, 10.287, 21.914], [2.926, 5.84, 18.925], [6.44, 0.98, 19.328], [6.598, 4.162, 19.001], [10.021, 1.198, 21.432], [4.77, 1.156, 23.386], [3.015, 3.926, 21.629], [9.448, 7.808, 18.907], [9.486, 4.934, 17.279], [4.769, 10.286, 21.914], [3.008, 3.946, 17.958], [1.266, 3.596, 23.447], [4.974, 2.009, 15.542], [5.167, 2.583, 19.431], [6.518, 6.449, 21.437], [3.018, 7.702, 23.018], [1.218, 5.195, 19.866], [3.017, 2.449, 23.014], [4.628, 7.559, 15.966], [10.018, 2.452, 23.015], [4.848, 5.347, 19.764], [2.326, 8.878, 13.315], [1.264, 8.849, 23.441], [1.268, 5.037, 21.921], [10.101, 9.671, 19.134], [8.792, 7.873, 12.95], [3.02, 1.202, 21.426], [8.144, 10.26, 19.776], [2.997, 9.593, 18.62], [4.764, 3.596, 23.442], [5.777, 7.265, 19.387], [1.148, 4.08, 16.742], [10.021, 3.921, 21.628], [8.261, 1.159, 23.384], [4.759, 10.275, 19.74], [1.274, 6.409, 23.39], [1.267, 10.289, 21.913], [7.823, 2.472, 18.777], [3.023, 6.452, 21.434], [3.016, 9.177, 21.632], [10.018, 6.448, 21.437], [8.27, 6.408, 23.392], [6.914, 6.129, 18.461], [9.324, 2.153, 17.381], [6.516, 1.199, 21.428], [4.769, 8.846, 23.44], [6.519, 7.7, 23.019], [2.912, 7.505, 14.748], [1.189, 8.891, 17.989], [10.018, 7.704, 23.016], [4.844, 5.517, 14.677], [2.981, 0.95, 17.746], [6.516, 2.451, 23.012], [8.27, 5.038, 21.919], [4.768, 6.406, 23.396], [6.102, 3.939, 17.155], [8.431, 4.873, 19.865], [5.979, 10.026, 13.13], [3.098, 0.538, 15.623], [7.931, 4.46, 12.289], [7.658, 9.017, 16.528], [7.77, 2.316, 15.884], [8.294, 5.06, 14.807], [6.922, 10.642, 15.017], [2.529, 5.431, 13.619], [6.374, 0.564, 17.371], [2.601, 3.77, 15.339], [1.467, 9.806, 14.85], [3.726, 7.711, 19.104], [3.815, 10.185, 13.651], [0.871, 7.23, 13.083], [0.965, 7.872, 16.059], [2.988, 2.276, 19.352], [3.581, 9.2, 16.628], [7.068, 6.41, 13.359], [9.177, 7.304, 15.992], [8.821, 2.804, 13.86]]}, "notes_on_the_results": {"known_limit": "Where our DFT code holds a lanthanide's 4f shell in the core, it uses pslibrary's PAW files with an added f projector. That projector was set by agreement with VASP, so a repeat in VASP isn't wholly independent. "}, "run_times": ["melt and quench of 2 cells with the learned potential PET-MAD, 64 runs (164 atoms): 3,929 to 6,379 s each on 4 vCPUs (AMD EPYC).", "r²SCAN relaxation in our DFT code, 128 runs (164 atoms): 197 to 1,053 s each on 16 vCPUs (AMD EPYC, Intel Xeon).", "HSE06 single point in our DFT code, 4 runs (164 atoms): 778 to 956 s each on 16 vCPUs (AMD EPYC, Intel Xeon)."]}